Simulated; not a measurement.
{"formula": "C20H12AgN3O3", "space_group": "P-1", "property": "electric field gradients and quadrupole couplings", "method": {"name": "r²SCAN+rVV10", "program": "dft", "known_error": "In our tests on 74 crystals, 83 quadrupole couplings of various elements lay typically 10% from the measured ones, and within 25% four times in five, though small ones can be far off."}, "notes": ["The gradients are for atoms at rest. Vzz is the tensor's principal value of largest size. A coupling is the size of eQVzz/h, for the isotope's tabulated quadrupole moment Q (Stone, IAEA, INDC(NDS)-0833, 2021). A site's number counts its element's sites in the structure's order.", "Our tests had no ²H, and no ¹⁴N in a molecule. Where water or a CH₃, NH₃ or NH₄ group turns, a measured coupling is an average, and can be far smaller.", "The remaining notes are on the crystal's structure and ground state.", "r²SCAN+rVV10 puts Cu's and Ag's filled d levels too high, so such a compound's gap is typically 0.6 to 1.1 eV too narrow, and can close."], "caution": "Some of these results are doubtful; see the notes after them.", "values": {"sites": {"Ag": {"Vzz_1e21_V_per_m2": -15.7, "asymmetry": 0.73}, "C1": {"Vzz_1e21_V_per_m2": 2.87, "asymmetry": 0.31}, "C2": {"Vzz_1e21_V_per_m2": 3.39, "asymmetry": 0.08}, "C3": {"Vzz_1e21_V_per_m2": -2.47, "asymmetry": 0.74}, "C4": {"Vzz_1e21_V_per_m2": 3.05, "asymmetry": 0.61}, "C5": {"Vzz_1e21_V_per_m2": 3.46, "asymmetry": 0.13}, "C6": {"Vzz_1e21_V_per_m2": 2.82, "asymmetry": 0.13}, "C7": {"Vzz_1e21_V_per_m2": 1.84, "asymmetry": 0.95}, "C8": {"Vzz_1e21_V_per_m2": 2.91, "asymmetry": 0.34}, "C9": {"Vzz_1e21_V_per_m2": -2.1, "asymmetry": 0.11}, "C10": {"Vzz_1e21_V_per_m2": 3.44, "asymmetry": 0.06}, "C11": {"Vzz_1e21_V_per_m2": 2.78, "asymmetry": 0.35}, "C12": {"Vzz_1e21_V_per_m2": -2.17, "asymmetry": 0.08}, "C13": {"Vzz_1e21_V_per_m2": 3.77, "asymmetry": 0.08}, "C14": {"Vzz_1e21_V_per_m2": 2.96, "asymmetry": 0.3}, "C15": {"Vzz_1e21_V_per_m2": 3.37, "asymmetry": 0.1}, "C16": {"Vzz_1e21_V_per_m2": -2.45, "asymmetry": 0.77}, "C17": {"Vzz_1e21_V_per_m2": 3.18, "asymmetry": 0.61}, "C18": {"Vzz_1e21_V_per_m2": -1.78, "asymmetry": 0.93}, "C19": {"Vzz_1e21_V_per_m2": 2.75, "asymmetry": 0.14}, "C20": {"Vzz_1e21_V_per_m2": 3.09, "asymmetry": 0.14}, "O1": {"Vzz_1e21_V_per_m2": 21.8, "asymmetry": 0.65, "isotope": "17O", "quadrupole_coupling_size_MHz": 13.5, "highest_NQR_line_MHz": 3.78}, "O2": {"Vzz_1e21_V_per_m2": 21.2, "asymmetry": 0.91, "isotope": "17O", "quadrupole_coupling_size_MHz": 13.1, "highest_NQR_line_MHz": 3.53}, "O3": {"Vzz_1e21_V_per_m2": 21.4, "asymmetry": 0.92, "isotope": "17O", "quadrupole_coupling_size_MHz": 13.2, "highest_NQR_line_MHz": 3.55}, "N1": {"Vzz_1e21_V_per_m2": 0.38, "asymmetry": 0.4, "Vzz_axis": "towards a neighbouring O", "isotope": "14N", "quadrupole_coupling_size_MHz": 0.188, "highest_NQR_line_MHz": 0.16}, "N2": {"Vzz_1e21_V_per_m2": -6.38, "asymmetry": 0.12, "Vzz_axis": "at 56° to its shortest bond (to C)", "isotope": "14N", "quadrupole_coupling_size_MHz": 3.15, "highest_NQR_line_MHz": 2.46}, "N3": {"Vzz_1e21_V_per_m2": -6.45, "asymmetry": 0.12, "Vzz_axis": "at 56° to its shortest bond (to C)", "isotope": "14N", "quadrupole_coupling_size_MHz": 3.19, "highest_NQR_line_MHz": 2.49}, "H1": {"Vzz_1e21_V_per_m2": 2.7, "asymmetry": 0.08, "isotope": "2H", "quadrupole_coupling_size_MHz": 0.187, "highest_NQR_line_MHz": 0.144}, "H2": {"Vzz_1e21_V_per_m2": 2.89, "asymmetry": 0.05, "isotope": "2H", "quadrupole_coupling_size_MHz": 0.2, "highest_NQR_line_MHz": 0.152}, "H3": {"Vzz_1e21_V_per_m2": 2.77, "asymmetry": 0.08, "isotope": "2H", "quadrupole_coupling_size_MHz": 0.192, "highest_NQR_line_MHz": 0.148}, "H4": {"Vzz_1e21_V_per_m2": 2.79, "asymmetry": 0.08, "isotope": "2H", "quadrupole_coupling_size_MHz": 0.193, "highest_NQR_line_MHz": 0.148}, "H5": {"Vzz_1e21_V_per_m2": 2.73, "asymmetry": 0.05, "isotope": "2H", "quadrupole_coupling_size_MHz": 0.189, "highest_NQR_line_MHz": 0.144}, "H6": {"Vzz_1e21_V_per_m2": 2.81, "asymmetry": 0.04, "isotope": "2H", "quadrupole_coupling_size_MHz": 0.194, "highest_NQR_line_MHz": 0.147}, "H7": {"Vzz_1e21_V_per_m2": 2.83, "asymmetry": 0.06, "isotope": "2H", "quadrupole_coupling_size_MHz": 0.195, "highest_NQR_line_MHz": 0.149}, "H8": {"Vzz_1e21_V_per_m2": 2.82, "asymmetry": 0.06, "isotope": "2H", "quadrupole_coupling_size_MHz": 0.195, "highest_NQR_line_MHz": 0.149}, "H9": {"Vzz_1e21_V_per_m2": 2.69, "asymmetry": 0.08, "isotope": "2H", "quadrupole_coupling_size_MHz": 0.186, "highest_NQR_line_MHz": 0.143}, "H10": {"Vzz_1e21_V_per_m2": 2.87, "asymmetry": 0.06, "isotope": "2H", "quadrupole_coupling_size_MHz": 0.198, "highest_NQR_line_MHz": 0.152}, "H11": {"Vzz_1e21_V_per_m2": 2.84, "asymmetry": 0.06, "isotope": "2H", "quadrupole_coupling_size_MHz": 0.196, "highest_NQR_line_MHz": 0.15}, "H12": {"Vzz_1e21_V_per_m2": 2.9, "asymmetry": 0.05, "isotope": "2H", "quadrupole_coupling_size_MHz": 0.2, "highest_NQR_line_MHz": 0.153}}}, "structure": {"cell": {"a": 9.224, "b": 9.761, "c": 10.674, "alpha": 113.67, "beta": 95.87, "gamma": 104.85}, "sites": [["Ag", "2i", 0.0853, 0.4975, 0.1926], ["C", "2i", 0.0698, 0.294, 0.5678], ["C", "2i", 0.1208, 0.1824, 0.4739], ["C", "2i", 0.1328, 0.4542, 0.598], ["C", "2i", 0.1341, 0.7131, 0.7121], ["C", "2i", 0.2379, 0.2264, 0.409], ["C", "2i", 0.2508, 0.4997, 0.5323], ["C", "2i", 0.2494, 0.7679, 0.6488], ["C", "2i", 0.3025, 0.3824, 0.4387], ["C", "2i", 0.3023, 0.9292, 0.6794], ["C", "2i", 0.3086, 0.6593, 0.5602], ["C", "2i", 0.3153, 0.2944, 0.1052], ["C", "2i", 0.3499, 0.069, 0.7093], ["C", "2i", 0.3532, 0.3455, 0.8075], ["C", "2i", 0.3755, 0.6286, 0.912], ["C", "2i", 0.3816, 0.1781, 0.0541], ["C", "2i", 0.4034, 0.4541, 0.1528], ["C", "2i", 0.42, 0.7181, 0.2526], ["C", "2i", 0.4228, 0.2316, 0.7524], ["C", "2i", 0.439, 0.5057, 0.8546], ["C", "2i", 0.4631, 0.7832, 0.9553], ["O", "2i", 0.0291, 0.3574, 0.9266], ["O", "2i", 0.1024, 0.8252, 0.0231], ["O", "2i", 0.1442, 0.8539, 0.2381], ["N", "2i", 0.0739, 0.7764, 0.1123], ["N", "2i", 0.0795, 0.5646, 0.6891], ["N", "2i", 0.3363, 0.5688, 0.206], ["H", "2i", 0.0192, 0.7393, 0.3805], ["H", "2i", 0.0712, 0.0583, 0.4477], ["H", "2i", 0.0888, 0.7964, 0.785], ["H", "2i", 0.1948, 0.2652, 0.1103], ["H", "2i", 0.2347, 0.3138, 0.8171], ["H", "2i", 0.2738, 0.135, 0.3343], ["H", "2i", 0.2566, 0.598, 0.9209], ["H", "2i", 0.3119, 0.0561, 0.0199], ["H", "2i", 0.3622, 0.8053, 0.2928], ["H", "2i", 0.3919, 0.4179, 0.3889], ["H", "2i", 0.3983, 0.6964, 0.5112], ["H", "2i", 0.4127, 0.8757, 0.9997]], "relaxed_in": "r²SCAN+rVV10", "starting_structure": "a measured one from the Crystallography Open Database"}, "ground_state": {"method": "r²SCAN+rVV10", "program": "dft", "energy_above_hull_meV_per_atom": 374, "magnetic_order": "none"}, "notes_on_the_results": {"notes": ["By Löwdin's projections, N1's p orbital along the axis of Vzz holds 0.98 electrons, and the two across it 1.07 each on average; N2's p orbital along the axis of Vzz holds 1.56 electrons, and the two across it 1.19 each on average; N3's p orbital along the axis of Vzz holds 1.56 electrons, and the two across it 1.19 each on average. These counts move charge from anions to cations, so they compare only between sites with like neighbours, and to about 0.03 electron. In our tests such counts followed large changes of a gradient, but not always those of about 10%.", "Where the asymmetry is near 1, Vzz's sign and axis say little."]}, "run_times": {"this_property": ["r²SCAN+rVV10 single point with electric field gradients (78 atoms, 48 k-points): 35 s on 16 vCPUs (AMD EPYC).", "r²SCAN+rVV10 single point (78 atoms, 48 k-points): 59 s on 16 vCPUs (AMD EPYC).", "Together these used 25 vCPU-minutes."]}}